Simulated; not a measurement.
{"series": "on α-cristobalite SiO₂(101) with 4.9 single silanols per nm²: first MMe₃ binds at O–H and loses Me as CH₄; and in this step HCOOH replaces the grafted group's Me with O₂CH, releasing CH₄", "what_changes": "the central atom M", "about": "These values are gathered from the members' own records, and the series may have further members that aren't given here. A pair of members is compared in the methods that have both. The methods disagree on it if two put it in opposite orders, each by more than any stated margin, and it's otherwise too close to tell if one is within that margin. Signs are counted likewise. A percentage is null where the mean size is within the margin. Agreement between methods doesn't show that they're right.", "quantities": [{"quantity": "the barrier from the lowest earlier minimum on the surface to the saddle, in eV", "methods_and_checks": ["Plane-wave PAW DFT on slabs in VASP 6.6.1, with no zero-point terms. A learned potential proposed the structures, r²SCAN+rVV10 converged them, and any other method is a single point on those. This sort of step missed our check against measurements. Against 4 measured apparent activation energies, of silanes with silica's OH and of water with Al–CH₃, with zero-point terms added, r²SCAN+rVV10 was off by 0.27 eV on average (31% of their mean size), and too low in 2. On the same structures the error was 0.26 eV (30%) in HSE06-D3(BJ), 0.28 eV (33%) in rev-vdW-DF2, 0.48 eV (56%) in RPBE. Of 5 differences over 0.3 eV between those cases, r²SCAN+rVV10 had the right sign in 3, and was off by 0.45 eV (55%) on average. One reference was measured in supercritical CO₂, and one is our slope through two measured rates. No barrier of a metal precursor, or on a nitride, was checked. As a rough test of energies, one molecule's ligand exchanges in r²SCAN+rVV10 released this share of a whole cycle's measured heat, which includes the film's condensation: 72% for Al₂O₃. These checks, and any counts of repeated searches, are from calculations in our DFT code, another code. On our DFT code's structures for 81 cases, VASP's barriers and energies differed from that code's by a mean 0.016 eV in r²SCAN+rVV10 (1.4% of their mean size), by 0.009 eV or less in HSE06-D3(BJ) and RPBE (under 1%), and by 0.031 eV in rev-vdW-DF2 (3%). In the 38 quickest of 64 cases that were repeated whole, r²SCAN+rVV10's values differed by a median 0.013 eV (1%). But three of those searches ended with another path or site, and had values up to fourfold, or 1.5 eV, apart. RPBE has no dispersion term, so can put a state that dispersion binds, as it does a large adsorbed molecule, far too high. The methods' agreement is therefore also counted without it. A value “on a cluster” is a hybrid's on the slab, corrected to the named method on a cluster that is cut from it, and so isn't independent of that hybrid's."], "members": [{"member": "Al", "r²SCAN+rVV10": 0.38, "CCSD(T) on a cluster": 0.55, "HSE06-D3(BJ)": 0.43, "rev-vdW-DF2": 0.36, "RPBE": 0.27, "ωB97M-V on a cluster": 0.52}, {"member": "In", "r²SCAN+rVV10": 1.03, "HSE06-D3(BJ)": 1.06, "rev-vdW-DF2": 0.99, "RPBE": 0.89, "ωB97M-V on a cluster": 1.12}], "agreement": {"margin": 0.03, "all methods but CCSD(T) on a cluster and RPBE and ωB97M-V on a cluster": {"on_each_member's_sign": {"agree": 2, "disagree": 0}, "on_each_pair's_order": {"agree": 1, "disagree": 0}}, "all methods": {"on_each_member's_sign": {"agree": 2, "disagree": 0}, "on_each_pair's_order": {"agree": 1, "disagree": 0}}, "HSE06-D3(BJ) against r²SCAN+rVV10": {"on_each_member's_sign": {"agree": 2, "disagree": 0}, "on_each_pair's_order": {"agree": 1, "disagree": 0}, "mean_difference": 0.04, "mean_absolute_difference_as_percent_of_the_mean_size": 5.7, "mean_absolute_difference_in_changes_between_members_as_percent_of_their_mean_size": 3.1}, "rev-vdW-DF2 against r²SCAN+rVV10": {"on_each_member's_sign": {"agree": 2, "disagree": 0}, "on_each_pair's_order": {"agree": 1, "disagree": 0}, "mean_difference": -0.03, "mean_absolute_difference_as_percent_of_the_mean_size": 4.3, "mean_absolute_difference_in_changes_between_members_as_percent_of_their_mean_size": 3.1}, "RPBE against r²SCAN+rVV10": {"on_each_member's_sign": {"agree": 2, "disagree": 0}, "on_each_pair's_order": {"agree": 1, "disagree": 0}, "mean_difference": -0.125, "mean_absolute_difference_as_percent_of_the_mean_size": 17.7, "mean_absolute_difference_in_changes_between_members_as_percent_of_their_mean_size": 4.6}, "ωB97M-V on a cluster against r²SCAN+rVV10": {"on_each_member's_sign": {"agree": 2, "disagree": 0}, "on_each_pair's_order": {"agree": 1, "disagree": 0}, "mean_difference": 0.115, "mean_absolute_difference_as_percent_of_the_mean_size": 16.3, "mean_absolute_difference_in_changes_between_members_as_percent_of_their_mean_size": 7.7}}}, {"quantity": "the largest rise on the whole way from the reactants to the products, any desorption included, in eV", "methods_and_checks": ["Plane-wave PAW DFT on slabs in VASP 6.6.1, with no zero-point terms. A learned potential proposed the structures, r²SCAN+rVV10 converged them, and any other method is a single point on those. This sort of step missed our check against measurements. Against 4 measured apparent activation energies, of silanes with silica's OH and of water with Al–CH₃, with zero-point terms added, r²SCAN+rVV10 was off by 0.27 eV on average (31% of their mean size), and too low in 2. On the same structures the error was 0.26 eV (30%) in HSE06-D3(BJ), 0.28 eV (33%) in rev-vdW-DF2, 0.48 eV (56%) in RPBE. Of 5 differences over 0.3 eV between those cases, r²SCAN+rVV10 had the right sign in 3, and was off by 0.45 eV (55%) on average. One reference was measured in supercritical CO₂, and one is our slope through two measured rates. No barrier of a metal precursor, or on a nitride, was checked. As a rough test of energies, one molecule's ligand exchanges in r²SCAN+rVV10 released this share of a whole cycle's measured heat, which includes the film's condensation: 72% for Al₂O₃. These checks, and any counts of repeated searches, are from calculations in our DFT code, another code. On our DFT code's structures for 81 cases, VASP's barriers and energies differed from that code's by a mean 0.016 eV in r²SCAN+rVV10 (1.4% of their mean size), by 0.009 eV or less in HSE06-D3(BJ) and RPBE (under 1%), and by 0.031 eV in rev-vdW-DF2 (3%). In the 38 quickest of 64 cases that were repeated whole, r²SCAN+rVV10's values differed by a median 0.013 eV (1%). But three of those searches ended with another path or site, and had values up to fourfold, or 1.5 eV, apart. RPBE has no dispersion term, so can put a state that dispersion binds, as it does a large adsorbed molecule, far too high. The methods' agreement is therefore also counted without it. A value “on a cluster” is a hybrid's on the slab, corrected to the named method on a cluster that is cut from it, and so isn't independent of that hybrid's."], "members": [{"member": "Al", "r²SCAN+rVV10": 0.38, "CCSD(T) on a cluster": 0.55, "HSE06-D3(BJ)": 0.43, "rev-vdW-DF2": 0.36, "RPBE": 0.27, "ωB97M-V on a cluster": 0.52}, {"member": "In", "r²SCAN+rVV10": 1.03, "HSE06-D3(BJ)": 1.06, "rev-vdW-DF2": 0.99, "RPBE": 0.89, "ωB97M-V on a cluster": 1.12}], "agreement": {"margin": 0.03, "all methods but CCSD(T) on a cluster and RPBE and ωB97M-V on a cluster": {"on_each_member's_sign": {"agree": 2, "disagree": 0}, "on_each_pair's_order": {"agree": 1, "disagree": 0}}, "all methods": {"on_each_member's_sign": {"agree": 2, "disagree": 0}, "on_each_pair's_order": {"agree": 1, "disagree": 0}}, "HSE06-D3(BJ) against r²SCAN+rVV10": {"on_each_member's_sign": {"agree": 2, "disagree": 0}, "on_each_pair's_order": {"agree": 1, "disagree": 0}, "mean_difference": 0.04, "mean_absolute_difference_as_percent_of_the_mean_size": 5.7, "mean_absolute_difference_in_changes_between_members_as_percent_of_their_mean_size": 3.1}, "rev-vdW-DF2 against r²SCAN+rVV10": {"on_each_member's_sign": {"agree": 2, "disagree": 0}, "on_each_pair's_order": {"agree": 1, "disagree": 0}, "mean_difference": -0.03, "mean_absolute_difference_as_percent_of_the_mean_size": 4.3, "mean_absolute_difference_in_changes_between_members_as_percent_of_their_mean_size": 3.1}, "RPBE against r²SCAN+rVV10": {"on_each_member's_sign": {"agree": 2, "disagree": 0}, "on_each_pair's_order": {"agree": 1, "disagree": 0}, "mean_difference": -0.125, "mean_absolute_difference_as_percent_of_the_mean_size": 17.7, "mean_absolute_difference_in_changes_between_members_as_percent_of_their_mean_size": 4.6}, "ωB97M-V on a cluster against r²SCAN+rVV10": {"on_each_member's_sign": {"agree": 2, "disagree": 0}, "on_each_pair's_order": {"agree": 1, "disagree": 0}, "mean_difference": 0.115, "mean_absolute_difference_as_percent_of_the_mean_size": 16.3, "mean_absolute_difference_in_changes_between_members_as_percent_of_their_mean_size": 7.7}}}, {"quantity": "the saddle's energy from the gas, in eV", "methods_and_checks": ["Plane-wave PAW DFT on slabs in VASP 6.6.1, with no zero-point terms. A learned potential proposed the structures, r²SCAN+rVV10 converged them, and any other method is a single point on those. This sort of step missed our check against measurements. Against 4 measured apparent activation energies, of silanes with silica's OH and of water with Al–CH₃, with zero-point terms added, r²SCAN+rVV10 was off by 0.27 eV on average (31% of their mean size), and too low in 2. On the same structures the error was 0.26 eV (30%) in HSE06-D3(BJ), 0.28 eV (33%) in rev-vdW-DF2, 0.48 eV (56%) in RPBE. Of 5 differences over 0.3 eV between those cases, r²SCAN+rVV10 had the right sign in 3, and was off by 0.45 eV (55%) on average. One reference was measured in supercritical CO₂, and one is our slope through two measured rates. No barrier of a metal precursor, or on a nitride, was checked. As a rough test of energies, one molecule's ligand exchanges in r²SCAN+rVV10 released this share of a whole cycle's measured heat, which includes the film's condensation: 72% for Al₂O₃. These checks, and any counts of repeated searches, are from calculations in our DFT code, another code. On our DFT code's structures for 81 cases, VASP's barriers and energies differed from that code's by a mean 0.016 eV in r²SCAN+rVV10 (1.4% of their mean size), by 0.009 eV or less in HSE06-D3(BJ) and RPBE (under 1%), and by 0.031 eV in rev-vdW-DF2 (3%). In the 38 quickest of 64 cases that were repeated whole, r²SCAN+rVV10's values differed by a median 0.013 eV (1%). But three of those searches ended with another path or site, and had values up to fourfold, or 1.5 eV, apart. RPBE has no dispersion term, so can put a state that dispersion binds, as it does a large adsorbed molecule, far too high. The methods' agreement is therefore also counted without it. A value “on a cluster” is a hybrid's on the slab, corrected to the named method on a cluster that is cut from it, and so isn't independent of that hybrid's."], "members": [{"member": "Al", "r²SCAN+rVV10": -0.52, "CCSD(T) on a cluster": -0.27, "HSE06-D3(BJ)": -0.42, "rev-vdW-DF2": -0.45, "RPBE": -0.03, "ωB97M-V on a cluster": -0.29}, {"member": "In", "r²SCAN+rVV10": -0.05, "HSE06-D3(BJ)": 0.07, "rev-vdW-DF2": 0.06, "RPBE": 0.44, "ωB97M-V on a cluster": 0.15}], "agreement": {"margin": 0.03, "all methods but CCSD(T) on a cluster and RPBE and ωB97M-V on a cluster": {"on_each_member's_sign": {"agree": 1, "disagree": 1}, "on_each_pair's_order": {"agree": 1, "disagree": 0}}, "all methods": {"on_each_member's_sign": {"agree": 0, "disagree": 1, "too_close_to_tell": 1}, "on_each_pair's_order": {"agree": 1, "disagree": 0}}, "HSE06-D3(BJ) against r²SCAN+rVV10": {"on_each_member's_sign": {"agree": 1, "disagree": 1}, "on_each_pair's_order": {"agree": 1, "disagree": 0}, "mean_difference": 0.11, "mean_absolute_difference_as_percent_of_the_mean_size": 38.6, "mean_absolute_difference_in_changes_between_members_as_percent_of_their_mean_size": 4.3}, "rev-vdW-DF2 against r²SCAN+rVV10": {"on_each_member's_sign": {"agree": 1, "disagree": 1}, "on_each_pair's_order": {"agree": 1, "disagree": 0}, "mean_difference": 0.09, "mean_absolute_difference_as_percent_of_the_mean_size": 31.6, "mean_absolute_difference_in_changes_between_members_as_percent_of_their_mean_size": 8.5}, "RPBE against r²SCAN+rVV10": {"on_each_member's_sign": {"agree": 0, "disagree": 1, "too_close_to_tell": 1}, "on_each_pair's_order": {"agree": 1, "disagree": 0}, "mean_difference": 0.49, "mean_absolute_difference_as_percent_of_the_mean_size": 171.9, "mean_absolute_difference_in_changes_between_members_as_percent_of_their_mean_size": 0.0}, "ωB97M-V on a cluster against r²SCAN+rVV10": {"on_each_member's_sign": {"agree": 1, "disagree": 1}, "on_each_pair's_order": {"agree": 1, "disagree": 0}, "mean_difference": 0.215, "mean_absolute_difference_as_percent_of_the_mean_size": 75.4, "mean_absolute_difference_in_changes_between_members_as_percent_of_their_mean_size": 6.4}}}, {"quantity": "the adsorption energy, in eV", "methods_and_checks": ["Plane-wave PAW DFT on slabs in VASP 6.6.1, with no zero-point terms. A learned potential proposed the structures, r²SCAN+rVV10 converged them, and any other method is a single point on those. This sort of step missed our check against measurements. Against 4 measured apparent activation energies, of silanes with silica's OH and of water with Al–CH₃, with zero-point terms added, r²SCAN+rVV10 was off by 0.27 eV on average (31% of their mean size), and too low in 2. On the same structures the error was 0.26 eV (30%) in HSE06-D3(BJ), 0.28 eV (33%) in rev-vdW-DF2, 0.48 eV (56%) in RPBE. Of 5 differences over 0.3 eV between those cases, r²SCAN+rVV10 had the right sign in 3, and was off by 0.45 eV (55%) on average. One reference was measured in supercritical CO₂, and one is our slope through two measured rates. No barrier of a metal precursor, or on a nitride, was checked. As a rough test of energies, one molecule's ligand exchanges in r²SCAN+rVV10 released this share of a whole cycle's measured heat, which includes the film's condensation: 72% for Al₂O₃. These checks, and any counts of repeated searches, are from calculations in our DFT code, another code. On our DFT code's structures for 81 cases, VASP's barriers and energies differed from that code's by a mean 0.016 eV in r²SCAN+rVV10 (1.4% of their mean size), by 0.009 eV or less in HSE06-D3(BJ) and RPBE (under 1%), and by 0.031 eV in rev-vdW-DF2 (3%). In the 38 quickest of 64 cases that were repeated whole, r²SCAN+rVV10's values differed by a median 0.013 eV (1%). But three of those searches ended with another path or site, and had values up to fourfold, or 1.5 eV, apart. RPBE has no dispersion term, so can put a state that dispersion binds, as it does a large adsorbed molecule, far too high. The methods' agreement is therefore also counted without it. A value “on a cluster” is a hybrid's on the slab, corrected to the named method on a cluster that is cut from it, and so isn't independent of that hybrid's."], "members": [{"member": "Al", "r²SCAN+rVV10": -0.9, "CCSD(T) on a cluster": -0.82, "HSE06-D3(BJ)": -0.85, "rev-vdW-DF2": -0.81, "RPBE": -0.31, "ωB97M-V on a cluster": -0.82}, {"member": "In", "r²SCAN+rVV10": -1.09, "HSE06-D3(BJ)": -0.99, "rev-vdW-DF2": -0.93, "RPBE": -0.45, "ωB97M-V on a cluster": -0.97}], "agreement": {"margin": 0.03, "all methods but CCSD(T) on a cluster and RPBE and ωB97M-V on a cluster": {"on_each_member's_sign": {"agree": 2, "disagree": 0}, "on_each_pair's_order": {"agree": 1, "disagree": 0}}, "all methods": {"on_each_member's_sign": {"agree": 2, "disagree": 0}, "on_each_pair's_order": {"agree": 1, "disagree": 0}}, "HSE06-D3(BJ) against r²SCAN+rVV10": {"on_each_member's_sign": {"agree": 2, "disagree": 0}, "on_each_pair's_order": {"agree": 1, "disagree": 0}, "mean_difference": 0.075, "mean_absolute_difference_as_percent_of_the_mean_size": 7.5, "mean_absolute_difference_in_changes_between_members_as_percent_of_their_mean_size": 26.3}, "rev-vdW-DF2 against r²SCAN+rVV10": {"on_each_member's_sign": {"agree": 2, "disagree": 0}, "on_each_pair's_order": {"agree": 1, "disagree": 0}, "mean_difference": 0.125, "mean_absolute_difference_as_percent_of_the_mean_size": 12.6, "mean_absolute_difference_in_changes_between_members_as_percent_of_their_mean_size": 36.8}, "RPBE against r²SCAN+rVV10": {"on_each_member's_sign": {"agree": 2, "disagree": 0}, "on_each_pair's_order": {"agree": 1, "disagree": 0}, "mean_difference": 0.615, "mean_absolute_difference_as_percent_of_the_mean_size": 61.8, "mean_absolute_difference_in_changes_between_members_as_percent_of_their_mean_size": 26.3}, "ωB97M-V on a cluster against r²SCAN+rVV10": {"on_each_member's_sign": {"agree": 2, "disagree": 0}, "on_each_pair's_order": {"agree": 1, "disagree": 0}, "mean_difference": 0.1, "mean_absolute_difference_as_percent_of_the_mean_size": 10.1, "mean_absolute_difference_in_changes_between_members_as_percent_of_their_mean_size": 21.1}}}, {"quantity": "the reaction energy, in eV", "methods_and_checks": ["Plane-wave PAW DFT on slabs in VASP 6.6.1, with no zero-point terms. A learned potential proposed the structures, r²SCAN+rVV10 converged them, and any other method is a single point on those. This sort of step missed our check against measurements. Against 4 measured apparent activation energies, of silanes with silica's OH and of water with Al–CH₃, with zero-point terms added, r²SCAN+rVV10 was off by 0.27 eV on average (31% of their mean size), and too low in 2. On the same structures the error was 0.26 eV (30%) in HSE06-D3(BJ), 0.28 eV (33%) in rev-vdW-DF2, 0.48 eV (56%) in RPBE. Of 5 differences over 0.3 eV between those cases, r²SCAN+rVV10 had the right sign in 3, and was off by 0.45 eV (55%) on average. One reference was measured in supercritical CO₂, and one is our slope through two measured rates. No barrier of a metal precursor, or on a nitride, was checked. As a rough test of energies, one molecule's ligand exchanges in r²SCAN+rVV10 released this share of a whole cycle's measured heat, which includes the film's condensation: 72% for Al₂O₃. These checks, and any counts of repeated searches, are from calculations in our DFT code, another code. On our DFT code's structures for 81 cases, VASP's barriers and energies differed from that code's by a mean 0.016 eV in r²SCAN+rVV10 (1.4% of their mean size), by 0.009 eV or less in HSE06-D3(BJ) and RPBE (under 1%), and by 0.031 eV in rev-vdW-DF2 (3%). In the 38 quickest of 64 cases that were repeated whole, r²SCAN+rVV10's values differed by a median 0.013 eV (1%). But three of those searches ended with another path or site, and had values up to fourfold, or 1.5 eV, apart. RPBE has no dispersion term, so can put a state that dispersion binds, as it does a large adsorbed molecule, far too high. The methods' agreement is therefore also counted without it. A value “on a cluster” is a hybrid's on the slab, corrected to the named method on a cluster that is cut from it, and so isn't independent of that hybrid's."], "members": [{"member": "Al", "r²SCAN+rVV10": -2.08, "HSE06-D3(BJ)": -1.97, "rev-vdW-DF2": -2.0, "RPBE": -1.88}, {"member": "In", "r²SCAN+rVV10": -1.46, "HSE06-D3(BJ)": -1.3, "rev-vdW-DF2": -1.27, "RPBE": -1.24, "ωB97M-V on a cluster": -1.39}], "agreement": {"margin": 0.03, "all methods but RPBE and ωB97M-V on a cluster": {"on_each_member's_sign": {"agree": 2, "disagree": 0}, "on_each_pair's_order": {"agree": 1, "disagree": 0}}, "all methods": {"on_each_member's_sign": {"agree": 2, "disagree": 0}, "on_each_pair's_order": {"agree": 1, "disagree": 0}}, "HSE06-D3(BJ) against r²SCAN+rVV10": {"on_each_member's_sign": {"agree": 2, "disagree": 0}, "on_each_pair's_order": {"agree": 1, "disagree": 0}, "mean_difference": 0.135, "mean_absolute_difference_as_percent_of_the_mean_size": 7.6, "mean_absolute_difference_in_changes_between_members_as_percent_of_their_mean_size": 8.1}, "rev-vdW-DF2 against r²SCAN+rVV10": {"on_each_member's_sign": {"agree": 2, "disagree": 0}, "on_each_pair's_order": {"agree": 1, "disagree": 0}, "mean_difference": 0.135, "mean_absolute_difference_as_percent_of_the_mean_size": 7.6, "mean_absolute_difference_in_changes_between_members_as_percent_of_their_mean_size": 17.7}, "RPBE against r²SCAN+rVV10": {"on_each_member's_sign": {"agree": 2, "disagree": 0}, "on_each_pair's_order": {"agree": 1, "disagree": 0}, "mean_difference": 0.21, "mean_absolute_difference_as_percent_of_the_mean_size": 11.9, "mean_absolute_difference_in_changes_between_members_as_percent_of_their_mean_size": 3.2}}}]}